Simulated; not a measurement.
{"formula": "NbFeCoIr", "space_group": "Pmmm", "property": "magnetic moments under pressure", "method": {"name": "r²SCAN, from cells of slightly less and more volume with the shape and atoms relaxed, at 0 K", "program": "dft", "known_error": "In our tests of r²SCAN on three strongly magnetic metals, the net moment's fall with pressure was within 12% of the measured one in two of them, but three times too small in YFe₂, and in 29 crystals whose d ln m/d ln V was 1 or more, another meta-GGA found no magnetic order in half, and typically differed by a factor of two in the rest."}, "notes": ["The values leave out spin–orbit coupling.", "The remaining notes are on the crystal's structure and ground state.", "r²SCAN puts the magnetic metals Cr, Fe and Co too low in energy beside many of their compounds, so one that has been made can seem unstable, most of all where that element is among its competing phases.", "r²SCAN can give a metal moments that are too large, or that the real one lacks, and can choose the wrong order."], "values": {"log_moment_slope_with_log_volume": 2.14, "hydrostatic_bulk_modulus_GPa": 211}, "structure": {"cell": {"a": 3.812, "b": 3.667, "c": 3.853}, "sites": [["Nb", "1a", 0, 0, 0], ["Fe", "1d", 0.5, 0, 0.5], ["Co", "1f", 0.5, 0.5, 0], ["Ir", "1g", 0, 0.5, 0.5]], "relaxed_in": "r²SCAN", "starting_structure": "a calculated one from the Alexandria database"}, "ground_state": {"method": "r²SCAN", "program": "dft", "energy_above_hull_meV_per_atom": 191, "magnetic_order": "ferromagnetic"}, "notes_on_the_results": {"notes": ["With 2% less and more volume (steps of 0.02 in ln V), and the shape and atoms relaxed, in the same magnetic order, the pressure changes by +4.43 and −4.00 GPa, which is a bulk modulus of 211 GPa. Each 1% of volume changes a by 0.61%, b by 0.16% and c by 0.23%.", "The integral of the spin density's size, which is 1.14 μB per atom, changes by −4.28% when squeezed and by +4.30% when stretched, so d ln m/d ln V is 2.14. The net moment changes by −0.064 and +0.057 μB per formula unit."]}, "run_times": {"this_property": ["r²SCAN relaxation in a fixed cell, 8 runs (4 atoms, 3,744 k-points, spin-polarised, 1 step): 11 to 38 s each on 16 vCPUs, summing to 3.1 min."]}}